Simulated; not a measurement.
{"formula": "Ag2ZnSiO4", "space_group": "Pc", "property": "lattice thermal conductivity", "of": {"temperature_K": 600}, "method": {"name": "the phonons' Boltzmann equation with three-phonon, four-phonon and isotope scattering, and wave-like tunnelling between branches, on forces from r²SCAN", "program": "The DFT code, phono3py 4.13 and FourPhonon 1.3, with our own scripts for the force constants", "known_error": "In our tests near 300 K, some in PBEsol, crystals that were too anharmonic for this method or had imaginary modes came out at 0.3 to 4 times the measured value."}, "notes": ["Wavevectors q are in the reciprocal axes of the conventional cell.", "The remaining notes are on the crystal's structure and ground state.", "r²SCAN puts Cu's and Ag's filled d levels too high, so such a compound's gap is typically 0.8 to 1.5 eV too narrow, and can close."], "caution": "Some of these results are doubtful; see the notes after them.", "structure": {"cell": {"a": 5.467, "b": 5.456, "c": 8.774, "beta": 127.51}, "sites": [["Ag", "2a", 0, 0.1995, 0], ["Ag", "2a", 0.2197, 0.2981, 0.7356], ["Zn", "2a", 0.4809, 0.1914, 0.4924], ["Si", "2a", 0.7343, 0.3115, 0.2442], ["O", "2a", 0.0648, 0.2894, 0.2816], ["O", "2a", 0.4742, 0.1536, 0.0517], ["O", "2a", 0.6248, 0.4017, 0.7112], ["O", "2a", 0.7692, 0.2069, 0.4313]], "relaxed_in": "r²SCAN", "starting_structure": "a measured one from the Crystallography Open Database"}, "values": {"conductivity_W_per_m_K": null}, "ground_state": {"method": "r²SCAN", "program": "dft", "energy_above_hull_meV_per_atom": 15, "magnetic_order": "none"}, "notes_on_the_results": {"notes": ["The conductivity isn't settled, since at 600 K the calculated widths of its phonons are on average 19.5% of their frequencies, counting none as over 100%, and we trust this perturbation theory only up to 8%. Without four-phonon scattering, whose calculated rates are unsure once they are so high, the mean width would be 11.5%. The fitted force constants give no imaginary phonon.", "The solution itself came to 0.63 W/(m K), as a mean over directions. That and the figures below may be far off, and count as no values. In our tests, crystals that were too anharmonic mostly came out at 0.4 to 0.9 times their measured conductivities, but CuI at 4 times. The force constants were fitted to the forces in 142 randomly displaced supercells, with Born charges found by perturbation theory with r²SCAN.", "By direction, the solution came to 0.65 W/(m K) along a, 0.55 along b and 0.67 along c, and its principal values are 0.55, 0.65 and 0.70. The lowest lies along b.", "The heat capacity is 2.93 MJ/(m³ K). In displacements as large as classical thermal motion's, the cubic forces are 26% of the harmonic ones. The strongest bonds set that figure, which says little of a loosely held atom. Over all the modes, most of which carry little heat, the phonons' widths are on average 19.5% of their frequencies, and would be 11.5% without four-phonon scattering. Four-phonon collisions make 49% of the scattering of those that carry the heat.", "Half of the heat is carried by phonons below 55 cm⁻¹, and nine tenths below 310, in a spectrum that reaches 954 and whose widest gap runs from 553 to 846. Half is carried by free paths of over 0.47 nm, in modes that hold 3.1% of the heat capacity. Half is carried by phonons that are faster than 1.3 km/s, and half by those that live longer than 0.43 ps. These medians follow whichever modes still carry the heat, so more scattering can raise them.", "By frequency, in steps of 100 cm⁻¹ from zero, the shares of the heat are 71, 13, 6, 3, 1 and 3%, with 4% above 600. By branch, counted from the lowest at each wavevector, the first 6 carry 16, 22, 6, 2, 3 and 3%, and the other 42 together 49%.", "These are the 8 modes with the largest shares of the heat on this mesh of 405 wavevectors, each with its number of equivalent wavevectors, its frequency, speed and lifetime, and their joint share: branch 3 at q = (0, 1/9, 0), ×2, 28 cm⁻¹, 3.5 km/s, 2.3 ps, 3.6%; branch 2 at q = (1/9, 0, 0), ×2, 18 cm⁻¹, 2.5 km/s, 3.4 ps, 3.4%; branch 2 at q = (1/9, 0, −1/5), ×2, 17 cm⁻¹, 2.0 km/s, 3.6 ps, 2.2%; branch 2 at q = (1/9, 1/9, −1/5), ×4, 19 cm⁻¹, 1.8 km/s, 2.1 ps, 1.8%; branch 1 at q = (1/9, 1/9, 0), ×4, 16 cm⁻¹, 2.0 km/s, 1.5 ps, 1.6%; branch 2 at q = (0, 1/9, 0), ×2, 11 cm⁻¹, 1.8 km/s, 3.5 ps, 1.5%; branch 2 at q = (1/9, 1/9, 0), ×4, 21 cm⁻¹, 1.6 km/s, 1.9 ps, 1.3%; branch 2 at q = (0, 0, 1/5), ×2, 21 cm⁻¹, 2.1 km/s, 1.6 ps, 1.1%. The modes nearest Γ also stand for the longer waves that the mesh misses, so their shares, and those of the lowest frequencies, depend on the mesh. The four-phonon rates are sampled at random, so the lifetime and share of a mode that is scattered mostly that way can be far off.", "It would be 29% higher without four-phonon scattering, the same with one isotope of each element, and the same by relaxation times, which treat every collision as resisting the flow. Tunnelling between modes gives 81% of it, or 0.52 W/(m K), which is left out of the shares of the heat above. Tunnelling isn't calculated again for any figure in grains, with one isotope or without four-phonon scattering. In grains of 100 nm, whose walls scatter every phonon, it is 0.63 W/(m K), or 100% as much.", "At 600 K its phonons are strongly damped. Heat then also shifts their frequencies, which is left out, and can change the value by a third or more.", "A separate calculation of its harmonic spectrum, by frozen waves, found no imaginary mode at its own wavevectors."]}, "run_times": {"this_property": ["Drawing of randomly displaced supercells: 2 s on 4 vCPUs (Intel Xeon).", "r²SCAN single point, 142 runs: from 8 s (48 atoms, 12 k-points) to 42 s (80 atoms, 18 k-points) on 16 vCPUs (AMD EPYC), summing to 36 min.", "r²SCAN single point, 4 runs (48 atoms, 9 k-points): 19 to 20 s each on 4 vCPUs (AMD EPYC), summing to 79 s.", "r²SCAN DFPT permittivity and Born charges with their ground state (16 atoms, 120 k-points, further k-points of its own for the field's response): 3.1 min on 4 vCPUs (AMD EPYC 9R45).", "phono3py and FourPhonon, phonon Boltzmann transport with three-phonon scattering and randomly sampled four-phonon processes, after a fit of force constants to given forces (16 atoms, 405 three-phonon q-points): 7.0 min on 16 vCPUs (Intel Xeon).", "Together these used 12 vCPU-hours."]}}